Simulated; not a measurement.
{"formula": "Sc4Ag", "space_group": "C2/m", "property": "relaxed structure and formation energy", "method": {"name": "r²SCAN", "program": "dft", "known_error": "On alloys and other crystals with few anions or none in our tests, it missed measured formation enthalpies by 0.05 eV per atom and volumes by 1.5% on average. Its competing phases and elements may have used any of our builds. Put on one zero, their energies agreed within 0.13 meV per atom in nine of ten, but about one magnetic run in fifty ended in another state."}, "notes": ["A learned potential took the relaxation's first steps, and DFT finished it. No distortion of lower symmetry was looked for, except any that an order of spins or orbitals brings, so the crystal may be unstable against one.", "The hull is built from a list of measured and predicted phases of these elements, in the same method. Most of those were relaxed by a learned potential and then loosely by DFT, which in a few left the potential's cell as it was.", "In our tests the cohesive energies of 22 transition metals missed by 0.4 eV per atom on average, and a compound carries its elements' errors in proportion.", "The states at the Fermi level are averaged over about 0.1 eV.", "A label such as Sc1 counts that element's sites, in the structure's order.", "The formation energy is relative to hcp Sc (ferromagnetic in r²SCAN, unlike the real metal; the moments lower that metal by about 40 meV per Sc atom) and fcc Ag.", "Our list of phases has no other structure of this formula, so none was compared."], "caution": "Some of these results are doubtful; see the notes after them.", "structure": {"cell": {"a": 11.308, "b": 3.425, "c": 7.711, "beta": 129.24}, "sites": [["Sc", "4i", 0.2395, 0, 0.8215], ["Sc", "4i", 0.4338, 0, 0.6362], ["Ag", "2a", 0, 0, 0]], "relaxed_in": "r²SCAN", "before_relaxation": {"source": "a calculated one from the Alexandria database", "space_group": "C2/m", "cell": {"a": 11.317, "b": 3.431, "c": 7.833, "beta": 131.16}, "sites": [["Sc", "4i", 0.2333, 0, 0.8191], ["Sc", "4i", 0.4237, 0, 0.6299], ["Ag", "2a", 0, 0, 0]]}}, "values": {"formation_energy_eV_per_atom": -0.052, "energy_above_hull_meV_per_atom": 65, "cohesive_energy_eV_per_atom": 3.85, "band_gap_eV": 0.0, "states_at_fermi_level_per_eV_per_atom": 1.06, "unenhanced_sommerfeld_coefficient_mJ_per_K2_per_mol_of_atoms": 2.49, "density_g_per_cm3": 4.13, "volume_Å3_per_atom": 23.13, "magnetic_order": "ferromagnetic", "kind_of_order_is_decided_in_this_method": false, "net_moment_μB_per_formula_unit": 0.41, "dimensions_of_bonding": 3, "is_polar": false, "nearest_neighbours_Å": {"Sc–Ag": 2.89}, "neighbours": {"Sc1": "2 Ag at 2.89 Å and 10 Sc at 3.12 to 3.42 Å", "Sc2": "2 Ag at 2.95 Å and 11 Sc at 3.24 to 3.68 Å", "Ag": "8 Sc (4 at 2.89 and 4 at 2.95 Å) [cube]"}, "shortest_distances_of_other_pairs_Å": {"Ag–Ag": 3.42}, "lowest_mixture_of_other_formulas": [{"formula": "Sc2Ag", "space_group": "Fd-3m", "share_of_atoms": 0.6, "formation_energy_eV_per_atom": -0.195, "structure_is_from": "Alexandria"}, {"formula": "Sc", "share_of_atoms": 0.4}], "energy_above_that_mixture_meV_per_atom": 65}, "notes_on_the_results": {"notes": ["The magnetic order is undecided, since a rougher run with opposed spins, which are slight within the atomic spheres, ended near or below parallel spins and wasn't followed up. DFT often gives a metal weak moments that the real one lacks, so this one's may not be real."]}, "run_times": {"relaxation_and_ground_state": ["The learned potential PET-MAD, first guess at the structure, which DFT may not use (5 atoms): 12 s on 4 vCPUs (Intel Xeon).", "r²SCAN single point, 10 runs (5 atoms): from 10 s (81 k-points, spin-polarised) to 70 s (375 k-points, spin-polarised, light settings) on 4 vCPUs, summing to 5.1 min.", "r²SCAN single point, 11 runs (spin-polarised): from 19 s (10 atoms, 225 k-points, light settings) to 45 s (10 atoms, 240 k-points, light settings) on 16 vCPUs, summing to 5.8 min.", "r²SCAN relaxation, 2 runs (5 atoms, 375 k-points, spin-polarised, 11 steps): 2.1 to 2.9 min each on 4 vCPUs.", "r²SCAN relaxation (5 atoms, 800 k-points, 4 steps): 15 s on 16 vCPUs (Intel Xeon 6975P-C).", "r²SCAN single point with band energies (5 atoms, 800 k-points, bands at 546 k-points, spin-polarised): 27 s on 16 vCPUs (AMD EPYC).", "Together these used 2.4 vCPU-hours."]}}